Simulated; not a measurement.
{"formula": "GdPd2Al3", "space_group": "P6/mmm", "property": "magnetic ground state among collinear orders", "method": {"name": "r²SCAN", "program": "dft", "known_error": "On compounds whose moments are Gd's in our tests, it told rightly whether a magnet has a net moment or is an antiferromagnet in 74 of 88, and gave a net moment to 14 of the 68 antiferromagnets. Its competing phases and elements may have used one too. Put on one zero, their energies agreed within 0.13 meV per atom in nine of ten, but about one magnetic run in fifty ended in another state."}, "notes": ["The moments are spins alone, and a site's is that within a sphere whose radius is about 0.4 of its atom's shortest bond.", "r²SCAN can choose the wrong magnetic order in a metal."], "caution": "Some of these results are doubtful; see the notes after them.", "structure": {"cell": {"a": 5.386, "c": 4.212}, "sites": [["Gd", "1a", 0, 0, 0], ["Pd", "2c", "1/3", "2/3", 0], ["Al", "3g", 0.5, 0, 0.5]], "relaxed_in": "r²SCAN", "starting_structure": "a measured one from the Crystallography Open Database"}, "values": {"magnetic_order": "antiferromagnetic", "kind_of_order_is_decided_in_this_method": false, "net_moment_μB_per_formula_unit": 0.0, "site_moments_μB": {"Gd": [7.11, -7.11]}, "list_of_orders": [{"order": "the ground state's order (spins opposed in all of the Gd–Gd pairs at 4.21 Å and 2/3 at 5.39 Å)", "energy_meV_per_magnetic_atom": -7.8}, {"order": "spins opposed in none of the Gd–Gd pairs at 4.21 Å and 2/3 at 5.39 Å", "energy_meV_per_magnetic_atom": -7.2}, {"order": "spins opposed in all of the Gd–Gd pairs at 4.21 Å and none at 5.39 Å", "energy_meV_per_magnetic_atom": -7.0}, {"order": "parallel spins", "energy_meV_per_magnetic_atom": 0}]}, "measured": ["The measured magnetic order is antiferromagnetic, an incommensurate helix close to a 120° pattern, at 5 K, by resonant magnetic x-ray diffraction, on a single crystal (Inami et al., arXiv:0907.1941, 2009).", "A real order can be non-collinear, or repeat over a longer distance than any of the few arrangements that are calculated."], "ground_state": {"method": "r²SCAN", "program": "dft", "energy_above_hull_meV_per_atom": 0}, "notes_on_the_results": {"notes": ["By their coarse meshes of k-points, the list's energies can be several meV off.", "The magnetic order is undecided, since the lowest states are too close to rank with confidence. One of them has a net moment of 7.2 μB per formula unit, and the values are for another. Spins are opposed in all of the Gd–Gd pairs at 4.21 Å and in 2/3 at 5.39 Å. The spins form alternating (101) layers, 3.1 Å apart.", "This is the lowest state found from four collinear starts. The list's distances and energies, per Gd, are from rougher runs with fewer k-points, on the structure relaxed from parallel spins. With the full k-points, and relaxed only where that promised a gain, this state lies 3.9 meV per Gd below parallel spins. Relaxing this order promised next to no gain, so its structure is the one to which the parallel start relaxed."]}}